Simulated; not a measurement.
{"formula": "Cu2ZnAlS4", "space_group": "I-42m", "property": "Bader charges", "method": {"name": "r²SCAN, with Bader's analysis of the density", "program": "our DFT code", "known_error": "In our tests on over 100 crystals, our DFT code's and VASP's mean charges of an element differed by 0.01 e in the median, and by about 0.3 e at most, in perchlorates, where our DFT code's match a calculation with all the electrons."}, "notes": ["A Bader charge is not an oxidation state: in a salt it's usually smaller, and in an alloy it also counts how the atoms share the space.", "Our own script averages the atoms' charges, and gives any maximum of the density on a bond between two like atoms of a non-metal or metalloid to those atoms.", "Electrons between the atoms, as in an electride, count as an atom's unless the density has a maximum there."], "caution": "The crystal's structure or ground state is in some doubt; see the notes after the results.", "values": {"mean_charges_e": {"Cu": 0.62, "Zn": 0.95, "Al": 2.33, "S": -1.13}, "mean_basin_volumes_Å3": {"Cu": 13.3, "Zn": 12.8, "Al": 5.3, "S": 25.8}}, "structure": {"cell": {"a": 5.24, "c": 10.766}, "sites": [["Cu", "4d", 0, 0.5, 0.25], ["Zn", "2a", 0, 0, 0], ["Al", "2b", 0, 0, 0.5], ["S", "8i", 0.2449, 0.2449, 0.3741]], "relaxed_in": "r²SCAN", "starting_structure": "a calculated one from the Alexandria database"}, "ground_state": {"method": "r²SCAN", "program": "our DFT code", "energy_above_hull_meV_per_atom": 17, "magnetic_order": "antiferromagnetic", "kind_of_order_is_decided_in_this_method": false}, "notes_on_the_results": {"notes": ["The remaining notes are on the crystal's structure and ground state.", "The magnetic order is undecided, since the lowest states are too close to rank with confidence. Only some starts reach its moments, and DFT often gives such a metal moments that the real one lacks, so this one's may not be real."]}, "run_times": {"this_property": ["Our DFT code, r²SCAN single point with Bader charges (16 atoms, 300 k-points, spin-polarised): 26 s on 16 vCPUs (AMD EPYC)."]}}